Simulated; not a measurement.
{"formula": "CsTl2ZrBr8", "space_group": "P2/m", "property": "orbital make-up of the electronic states", "method": {"name": "r²SCAN+rVV10, with Löwdin's projections of the states", "program": "our DFT code", "known_error": "In our tests on 61 crystals, our DFT code and VASP agreed within 0.05 eV on a centre and 1 point on a share nine times in ten, but another choice of orbitals often changes a share by 10 to 60% of itself, and typically moves a centre by 0.1 eV, or by 0.3 for an early metal's d and 0.7 for a metal's p."}, "notes": ["Our DFT code projects the states on free atoms' orbitals, made orthogonal by Löwdin's method, and our own script averages over energy, so counts and shares are approximate.", "A shell's centre is the mean energy of the middle 80% of its filled states, over all its element's atoms, and its marks are the means around their 10% and 90% points. Its count includes its share of the bonds, so a formally empty shell has one too.", "Energies are from the Fermi level, and states are counted down to −17 eV. A shell may have gaps between its marks, so its centre is a mean and needn't be a level. Weight in a distant band can pull a mark far out, and the centre too.", "Densities of states are of both spins, and are converged to about 5%, except beside narrow peaks and in dips. Those at the Fermi level are averaged over about 0.1 eV, so beside a steep edge they take in its tail.", "The empty d shell of Cs isn't projected on, though those of Ca, Sr and Ba are. So the other atoms' figures take in part of that weight, and can read up to about a fifth higher than they would beside one of those three.", "The rest of the states lies in shells that aren't named, such as most elements' outer s, or in no orbital, as between the atoms. Most metals' empty p shells aren't projected on, so their neighbours' counts and shares take in part of that weight.", "These states are calculated without spin–orbit coupling, which would split Br 4p, Cs 5p and Tl 6p."], "caution": "The crystal's structure or ground state is in some doubt; see the notes after the results.", "structure": {"cell": {"a": 5.989, "b": 7.32, "c": 9.499, "beta": 107.97}, "sites": [["Cs", "1a", 0, 0, 0], ["Tl", "2n", 0.3376, 0.5, 0.6855], ["Zr", "1c", 0, 0, 0.5], ["Br", "2m", 0.3676, 0, 0.741], ["Br", "2n", 0.2451, 0.5, 0.001], ["Br", "4o", 0.1789, 0.2527, 0.371]], "relaxed_in": "r²SCAN+rVV10", "starting_structure": "a calculated one from the Alexandria database"}, "values": {"filled_shells": {"Cs 5p": {"electrons_per_atom": 6.0, "centre_eV": -7.64, "lower_mark_eV": -7.7, "upper_mark_eV": -7.6}, "Tl 6s": {"electrons_per_atom": 2.0, "centre_eV": -3.96, "lower_mark_eV": -5.4, "upper_mark_eV": -1.1}, "Tl 6p": {"electrons_per_atom": 0.8, "centre_eV": null, "lower_mark_eV": null, "upper_mark_eV": -1.8}, "Zr 4d": {"electrons_per_atom": 2.5, "centre_eV": null, "lower_mark_eV": null, "upper_mark_eV": -2.2}, "Br 4p": {"electrons_per_atom": 5.3, "centre_eV": -2.42, "lower_mark_eV": -4.1, "upper_mark_eV": -1.3}}, "states_at_the_fermi_level_per_eV_per_atom": 0.045, "mean_states_per_eV_per_atom_in_ranges_from_the_fermi_level": {"−1.5 to 0 eV": 0.54, "−0.3 to 0 eV": 0.045, "0 to 0.3 eV": 0.049, "0 to 1.5 eV": 0.056}, "shares_at_the_fermi_level_percent": {"Br 4p": 95, "Tl 6p": 1, "Tl 6s": 1, "the rest": 3}, "states_at_the_fermi_level_per_eV_per_atom_of_its_element": {"Tl 6s": 0.003, "Tl 6p": 0.003, "Zr 4d": 0.001, "Br 4p": 0.064}}, "ground_state": {"method": "r²SCAN+rVV10", "program": "our DFT code", "energy_above_hull_meV_per_atom": 50, "magnetic_order": "none"}, "notes_on_the_results": {"notes": ["Part of Tl 6p lies far down, among the s bands, which pull its lower mark down to −14.9 eV, and can pull its centre too, which comes out at −5.41 eV, so neither is given as a value.", "Part of Zr 4d lies far down, among the s bands, which pull its lower mark down to −10.9 eV, and can pull its centre too, which comes out at −3.76 eV, so neither is given as a value.", "Within 1.5 eV of the Fermi level the density of states, per eV and atom and averaged over about 0.1 eV, is highest (1.94) at −1.45 eV. It stays above half of that from −2.68 to −1.12 eV, which reaches beyond those 1.5 eV. Within 1.5 eV of the Fermi level it is lowest (0.000) at the upper end of that range.", "The remaining notes are on the crystal's structure and ground state.", "The crystal's relaxation began in space group P-1 with 12 atoms in the primitive cell, and ended within 0.03 Å of the higher symmetry of space group P2/m.", "The ground state's Fermi level lies about 1.1 eV below a gap of about 0.7 eV, with 1 hole between them for every 12 atoms.", "In our runs, under 1% of the halogen-rich crystals that began from a measured structure were metals without moments. So the real crystal may distort, split its valences or take moments, and have a gap, though HSE06 seldom opened one in such a metal's own structure."]}, "run_times": {"this_property": ["Our DFT code, r²SCAN+rVV10 single point with density of states (12 atoms, 120 k-points, 864-point k-mesh for the density of states): 2.1 min on 16 vCPUs (Intel Xeon)."]}}